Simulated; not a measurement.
{"formula": "ThOTe", "space_group": "P4/nmm", "property": "relaxed structure and ground state", "method": {"name": "BLYP", "program": "dft", "in_general": "The crystal is relaxed with density functional theory in a plane-wave PAW code, using BLYP, a GGA functional, with spin. DFT starts from a learned potential's guess (PET-MAD or PET-OMat) where that lies near the starting structure, and from the starting structure too where the guess goes far. A few collinear magnetic orders are tried wherever a moment survives, and the relaxation keeps the starting symmetry unless such an order lowers it. All this is at 0 K, for perfectly ordered crystals, without zero-point energy, spin–orbit coupling, a Hubbard U or long-range dispersion forces.", "caveats": ["Spin–orbit coupling, which is left out, may narrow this gap. In our tests on 257 tellurides, pooled over methods from PBE and r²SCAN to hybrids and G₀W₀, it took 0.2 eV off the gap in the median, and up to 0.6."]}, "notes": ["Thorium has no stable isotope, so this crystal is radioactive."], "caution": "Some of these results are doubtful; see the notes after them.", "values": {"volume_Å3_per_atom": 42.03, "density_g_per_cm3": 4.95, "formation_energy_eV_per_atom": -2.738, "band_gap_eV": 1.07, "least_direct_gap_eV": 1.07, "magnetic_order": "none"}, "structure": {"origin_choice": 2, "cell": {"a": 4.087, "c": 15.095}, "sites": [["Th", "2c", 0.25, 0.25, 0.0886], ["O", "2a", 0.75, 0.25, 0], ["Te", "2c", 0.25, 0.25, 0.7996]], "relaxed_in": "BLYP", "starting_structure": "a measured one from the Crystallography Open Database", "before_relaxation": {"space_group": "P4/nmm", "origin_choice": 2, "cell": {"a": 4.128, "c": 7.558}, "sites": [["Th", "2c", 0.25, 0.25, 0.1708], ["O", "2a", 0.75, 0.25, 0], ["Te", "2c", 0.25, 0.25, 0.6348]]}}, "measured": ["The calculation began from the structure of COD 1539644 (Beck and Dausch, Zeitschrift für anorganische und allgemeine Chemie 571, 162, 1989)."], "notes_on_the_results": {"notes": ["Relaxed ThOTe: space group P4/nmm, 6 atoms in the primitive cell, 42.03 Å³ per atom, 4.95 g/cm³", "Neighbours: Th has 4 O at 2.44 Å and 4 Te at 3.35 Å [ThO₄Te₄ square antiprism]. O has 4 Th at 2.44 Å. Te has 4 Th at 3.35 Å. The shortest Th–Th distance is 3.94 Å.", "The strongest bonds, judged by their lengths, form layers.", "DFT ends in this structure from a learned potential's guess. From the starting structure it ends in a similar one, which isn't clearly lower.", "Formation energy: −2.738 eV per atom, from fcc Th (space group Fm-3m), O₂ molecules and trigonal Te (space group P3_121).", "Magnetism: no moments survive from a start with parallel spins.", "Band gap (BLYP): 1.07 eV, direct, at Γ. Spin–orbit coupling, which is left out, may narrow this gap. In our tests on 257 tellurides, pooled over methods from PBE and r²SCAN to hybrids and G₀W₀, it took 0.2 eV off the gap in the median, and up to 0.6."]}, "run_times": {"this_calculation": ["BLYP single point, 2 runs (6 atoms, 64 k-points, spin-polarised): 4 to 5 s each on 4 vCPUs (AMD EPYC).", "BLYP relaxation, 9 runs (6 atoms): from 7 s (32 k-points, cell with vacuum, 5 steps) to 81 s (128 k-points, 31 steps) on 4 vCPUs (AMD EPYC), summing to 3.5 min.", "BLYP single point with band energies, 2 runs (6 atoms, 32 k-points, cell with vacuum): 3 s (bands at 3 k-points) and 6 s (bands at 42 k-points) on 4 vCPUs (AMD EPYC).", "Together these used 15 vCPU-minutes."]}}